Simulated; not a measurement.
{"formula": "SrCuScSe3", "space_group": "P2_1/m", "property": "point defect", "of": {"defect": "Pr on Sr's site"}, "method": {"name": "HSE06 supercell at one k-point, with the atoms held where r²SCAN left them after a search in PBEsol, and corrected for its size, with the 4f electrons of Pr held in the core, as many as Pr³⁺ has", "program": "VASP 6.6.1, with our DFT code for the band gap and the permittivities, and pydefect 0.10.1 for the correction", "known_error": "This sort of defect wasn't checked systematically, but donors' levels deeper than 0.1 eV were 0.3 eV from measured ones on average, and anion vacancies' 0.5 eV; any level at which the 4f shell of Pr gains or loses an electron is missing, and so is any charge that needs one."}, "notes": ["Charges from +1 to −1 were calculated, in a supercell of 48 atoms whose images lie 10.4 Å apart. There, at one mean-value k-point, away from Γ, VASP relaxed ten defect structures with PBEsol, and then, with r²SCAN, the best at each charge that the defect held. A relaxation stops, often at its first step in the second functional, once it is predicted to gain under 4 meV more in the first or 8 meV in the second, and that gain is counted. One that runs out of steps may have up to 50 meV left. The size correction (after Kumagai and Oba) uses a static permittivity of 12.4 to 18.1 by axis.", "Only the nearest neighbours are listed, so longer bonds may be left out.", "A shallow level's depth isn't the hybrid's own, since the model takes its mass and permittivity from the study in r²SCAN.", "The remaining notes are on the crystal's structure and ground state.", "r²SCAN puts Cu's and Ag's filled d levels too high, so such a compound's gap is typically 0.6 to 1.1 eV too narrow, and can close."], "caution": "Some of these results are doubtful; see the notes after them.", "structure": {"cell": {"a": 8.25, "b": 3.975, "c": 8.936, "beta": 105.5}, "sites": [["Sr", "2e", 0.1986, 0.25, 0.2465], ["Cu", "2e", 0.0796, 0.25, 0.5853], ["Sc", "2e", 0.676, 0.25, 0.1618], ["Se", "2e", 0.1067, 0.25, 0.8649], ["Se", "2e", 0.5533, 0.25, 0.8432], ["Se", "2e", 0.7656, 0.25, 0.4726]], "relaxed_in": "r²SCAN", "starting_structure": "a calculated one from the Open Quantum Materials Database"}, "values": {"host_band_gap_eV": 1.3, "stable_charges": [1, 0], "transition_levels": [{"charges": "+1/0", "above_valence_band_eV": 1.27, "below_conduction_band_eV": 0.03, "kind": "shallow donor"}]}, "ground_state": {"method": "r²SCAN", "program": "our DFT code", "energy_above_hull_meV_per_atom": 6, "magnetic_order": "none"}, "notes_on_the_results": {"notes": ["VASP then ran HSE06 on two of the defect's structures and on the perfect cell, with the atoms held. Those are the states that were stable in r²SCAN or might become so, and the hybrid hasn't tested any other charge. The valence-band top is the perfect cell's highest level, moved by r²SCAN's step from its k-point to the true top, and the gap of 1.3 eV is HSE06's by our DFT code.", "As the Fermi level rises through the gap, the defect's charge goes from +1 to 0. (+1/0) is shallow: no deeper state of its electron was found, and a hydrogen-like model with a calculated band mass of 0.57 free-electron masses binds it by roughly 0.032 eV. No negative state was found to be stable in the gap.", "Counting from the valence-band top, the study from r²SCAN's energies, in the same gap, has (+1/0) shallow, about 0.032 eV from the conduction-band bottom by a hydrogen-like model.", "At a charge of +1, it has 7 Se at 3.07 to 3.30 Å and 3 Cu at 3.34 to 3.59 Å, where Sr had 7 Se at 3.11 to 3.29 Å and 3 Cu at 3.42 to 3.65 Å.", "In HSE06 some of the charge is in a band at a charge of 0, so that state is left out.", "The 4f electrons of Pr are held in the core, so any band edge, level or trapping that they would bring is left out. At a charge of −1 the extra electrons spread widely from each of the search's usual starting structures that settled in PBEsol, whose conduction band lies too low. So four distorted starting structures were relaxed again at a k-point where that band lies 0.22 eV higher. None gave a settled structure with those electrons localised in the gap. A DX centre isn't ruled out.", "These further numbers aren't settled. A state at a charge of 0 isn't counted, since some of the charge is in a band. If it is counted, then by HSE06's own states, at +1 and 0, (+1/0) lies 0.04 eV inside the conduction band. The energy of so spread an electron depends on the cell. At its one k-point, the perfect crystal's lowest empty level lies 0.47 eV above the conduction-band bottom, and the electron gains up to 0.12 eV by exchange with itself.", "The remaining notes are on the crystal's structure and ground state.", "The crystal lies 6 meV per atom above another structure of this formula, one from OQMD in space group Cmcm."]}, "run_times": {"this_property": ["Our DFT code, r²SCAN single point (12 atoms, 36 k-points): 12 s on 4 vCPUs (AMD EPYC).", "Our DFT code, HSE06 single point with band energies (12 atoms, 48 k-points, bands at 1 k-point): 1.7 min on 16 vCPUs (AMD EPYC).", "Our DFT code, r²SCAN single point with band energies (12 atoms, 72 k-points, bands at 4 k-points): 20 s on 4 vCPUs (AMD EPYC).", "Our DFT code, r²SCAN DFPT Γ-point phonons, permittivity and Born charges with their ground state (12 atoms, 144 k-points, further k-points of its own for the field's response): 2.5 min on 16 vCPUs (AMD EPYC).", "pydefect, finite-size charge corrections, 10 runs: 2 to 3 s each on 4 vCPUs (AMD EPYC), summing to 25 s.", "Its runs, timed or not, include those on the perfect crystal, and the semilocal search for the defect's structures."]}}